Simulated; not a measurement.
{"formula": "Ra3Sc4O9", "space_group": "R-3m", "property": "electric field gradients and quadrupole couplings", "method": {"name": "r²SCAN", "program": "dft", "known_error": "In our tests on 74 crystals, 83 quadrupole couplings of various elements lay typically 10% from the measured ones, and within 25% four times in five, though small ones can be far off."}, "notes": ["The gradients are for atoms at rest. Vzz is the tensor's principal value of largest size. A coupling is the size of eQVzz/h, for the isotope's tabulated quadrupole moment Q (Stone, IAEA, INDC(NDS)-0833, 2021). A site's number counts its element's sites in the structure's order.", "We haven't compared a gradient at Ra1 and Ra2 with measurement, so the known error doesn't cover it.", "The values leave out spin–orbit coupling.", "The remaining notes are on the crystal's structure and ground state.", "Nearly all the compounds of Ra from which the hull is built are copies of like elements' compounds, so a missing competing phase is likelier than usual.", "The gap in r²SCAN is typically 20 to 30% too narrow, by our tests."], "structure": {"cell": {"a": 5.859, "c": 23.972}, "sites": [["Ra", "3a", 0, 0, 0], ["Ra", "6c", 0, 0, 0.4231], ["Sc", "6c", 0, 0, 0.1578], ["Sc", "6c", 0, 0, 0.2822], ["O", "9e", 0.5, 0, 0], ["O", "18h", 0.1605, 0.8395, 0.7774]], "relaxed_in": "r²SCAN", "starting_structure": "a guess, made by putting other elements into another crystal's structure, with its cell estimated from like compounds, by learned potentials and a fit to DFT's volumes"}, "values": {"sites": {"Ra1": {"Vzz_1e21_V_per_m2": 26.7, "asymmetry": 0.0}, "Ra2": {"Vzz_1e21_V_per_m2": 41.1, "asymmetry": 0.0}, "Sc1": {"Vzz_1e21_V_per_m2": -2.72, "asymmetry": 0.0, "Vzz_axis": "along c", "isotope": "45Sc", "quadrupole_coupling_size_MHz": 14.5, "highest_NQR_line_MHz": 3.1}, "Sc2": {"Vzz_1e21_V_per_m2": -2.0, "asymmetry": 0.0, "Vzz_axis": "along c", "isotope": "45Sc", "quadrupole_coupling_size_MHz": 10.6, "highest_NQR_line_MHz": 2.27}, "O1": {"Vzz_1e21_V_per_m2": -0.74, "asymmetry": 0.33, "isotope": "17O", "quadrupole_coupling_size_MHz": 0.46, "highest_NQR_line_MHz": 0.135}, "O2": {"Vzz_1e21_V_per_m2": -0.43, "asymmetry": 0.59, "isotope": "17O", "quadrupole_coupling_size_MHz": 0.266, "highest_NQR_line_MHz": 0.075}}}, "ground_state": {"method": "r²SCAN", "program": "dft", "energy_above_hull_meV_per_atom": 0, "magnetic_order": "none"}, "run_times": {"this_property": ["r²SCAN single point with electric field gradients (16 atoms, 196 k-points): 18 s on 4 vCPUs (Intel Xeon)."]}}